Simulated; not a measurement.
{"formula": "CaSn2Sb2", "space_group": "Cmcm", "property": "plasma frequency and Fermi velocity", "method": {"name": "r²SCAN+rVV10", "program": "The DFT code and BoltzTraP2 26.3.1", "known_error": "In our tests on 28 metals, its plasma frequencies missed the measured ones by 13% in the median and were mostly too high, most of all in the magnets Fe and FeSn, at 1.7 and 2.6 times the measured."}, "notes": ["BoltzTraP2 interpolated the bands from 2415 irreducible k-points. The sums over the Fermi surface are at 300 K, without spin–orbit coupling. The plasma frequency is Drude's, unscreened. All electrons are taken to have one mean free path λ, which isn't calculated. Correlations that make electrons heavier are left out."], "values": {"plasma_frequency_eV": 3.62, "rms_fermi_velocity_1e5_m_per_s": 6.53, "resistivity_times_mean_free_path_1e-16_ohm_m2": 30.0, "lowest_plasma_frequency_eV": 1.67, "highest_plasma_frequency_eV": 4.32, "resistivity_times_mean_free_path_along_best_axis_1e-16_ohm_m2": 23.1, "resistivity_times_mean_free_path_along_worst_axis_1e-16_ohm_m2": 72.2}, "structure": {"cell": {"a": 4.411, "b": 28.065, "c": 4.534}, "sites": [["Ca", "4c", 0, 0.1625, 0.25], ["Sn", "4c", 0, 0.5517, 0.25], ["Sn", "4c", 0, 0.9482, 0.25], ["Sb", "4c", 0, 0.3693, 0.25], ["Sb", "4c", 0, 0.7508, 0.25]], "relaxed_in": "r²SCAN+rVV10", "starting_structure": "a calculated one from the Alexandria database"}, "ground_state": {"method": "r²SCAN+rVV10", "program": "dft", "energy_above_hull_meV_per_atom": 135, "magnetic_order": "none"}, "notes_on_the_results": {"notes": ["The plasma frequency is 4.32 eV along c, 4.24 along a and 1.67 along b, with a root mean square of 3.62. On their own k-mesh, these sums have 0.33 states per eV and atom at the Fermi level.", "The resistivity times λ is 23.1 × 10⁻¹⁶ Ω m² along a, 23.3 along c and 72.2 along b, with a harmonic mean of 30.0.", "The remaining notes are on the crystal's structure and ground state.", "The crystal lies 135 meV per atom above another structure of this formula, one from Alexandria in space group R-3m."]}, "run_times": {"this_property": ["r²SCAN+rVV10 single point with band energies, 10 runs (10 atoms, 243 k-points): from 7 s (bands at 85 k-points) to 52 s (bands at 1,207 k-points) on 16 vCPUs, summing to 4.8 min.", "BoltzTraP2, band interpolation and Boltzmann transport, 5 runs (10 atoms): from 3 s (7 bands, 85 irreducible k-points) to 40 s (8 bands, 2,415 irreducible k-points) on 4 vCPUs (AMD EPYC), summing to 68 s.", "Together these used 82 vCPU-minutes."]}}